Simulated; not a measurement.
{"formula": "Mg6Pt", "space_group": "Cmcm", "property": "plasma frequency and Fermi velocity", "method": {"name": "r²SCAN", "program": "The DFT code and BoltzTraP2 26.3.1", "known_error": "In our tests on 28 metals, its plasma frequencies missed the measured ones by 13% in the median and were mostly too high, most of all in the magnets Fe and FeSn, at 1.7 and 2.6 times the measured."}, "notes": ["BoltzTraP2 interpolated the bands from 2311 irreducible k-points. The sums over the Fermi surface are at 300 K, without spin–orbit coupling. The plasma frequency is Drude's, unscreened. All electrons are taken to have one mean free path λ, which isn't calculated. Correlations that make electrons heavier are left out."], "values": {"plasma_frequency_eV": 5.39, "rms_fermi_velocity_1e5_m_per_s": 8.1, "resistivity_times_mean_free_path_1e-16_ohm_m2": 14.7, "lowest_plasma_frequency_eV": 4.54, "highest_plasma_frequency_eV": 5.97, "resistivity_times_mean_free_path_along_best_axis_1e-16_ohm_m2": 12.8, "resistivity_times_mean_free_path_along_worst_axis_1e-16_ohm_m2": 18.9}, "structure": {"cell": {"a": 8.378, "b": 7.353, "c": 9.285}, "sites": [["Mg", "8e", 0.1736, 0, 0], ["Mg", "8f", 0, 0.3373, 0.0875], ["Mg", "8g", 0.1838, 0.7115, 0.25], ["Pt", "4c", 0, 0.0343, 0.25]], "relaxed_in": "r²SCAN", "starting_structure": "a calculated one from the Alexandria database"}, "ground_state": {"method": "r²SCAN", "program": "dft", "energy_above_hull_meV_per_atom": 7, "magnetic_order": "none"}, "notes_on_the_results": {"notes": ["The plasma frequency is 5.97 eV along c, 5.55 along a and 4.54 along b, with a root mean square of 5.39. On their own k-mesh, these sums have 0.35 states per eV and atom at the Fermi level.", "The resistivity times λ is 12.8 × 10⁻¹⁶ Ω m² along c, 13.7 along a and 18.9 along b, with a harmonic mean of 14.7."]}, "run_times": {"this_property": ["r²SCAN single point with band energies, 10 runs (14 atoms, 192 k-points): from 10 s (bands at 62 k-points) to 38 s (bands at 1,156 k-points) on 16 vCPUs (AMD EPYC), summing to 4.0 min.", "BoltzTraP2, band interpolation and Boltzmann transport, 5 runs (14 atoms, 7 bands): from 5 s (62 irreducible k-points) to 38 s (2,311 irreducible k-points) on 4 vCPUs (AMD EPYC), summing to 70 s.", "Together these used 69 vCPU-minutes."]}}